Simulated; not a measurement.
{"formula": "MgSO4", "space_group": "Pnma", "property": "point defect", "of": {"defect": "N on O's site", "site": ["O", "4c", 0.3529, 0.25, 0.4613]}, "method": {"name": "r²SCAN supercell at one k-point, searched from several starting structures in PBEsol, corrected for its size, and set against HSE06's band edges", "program": "VASP 6.6.1, with our DFT code for the band edges and the permittivity, and pydefect 0.10.1 for the correction", "known_error": "Twenty-four acceptors' levels were 0.26 eV from measured ones on average, and mostly too deep; formation energies were 0.5 eV off for Schottky and Frenkel pairs, nearly all in halides, and a like calculation of neutral oxygen vacancies was 0.8 eV off."}, "notes": ["Charges from +1 to −1 were calculated, in a supercell of 96 atoms whose images lie 10.9 Å apart. There, at one mean-value k-point, away from Γ, VASP relaxed twelve defect structures with PBEsol, and then, with r²SCAN, the best at each charge that the defect held. A relaxation stops, often at its first step in the second functional, once it is predicted to gain under 4 meV more in the first or 8 meV in the second, and that gain is counted. One that runs out of steps may have up to 50 meV left. The size correction (after Kumagai and Oba) uses a static permittivity of 6.6 to 9.5 by axis. Of three sites it is on the one that is lowest at a charge of −1, by 0.00 and 0.21 eV in PBEsol. Its other charges were started only there, and on another site its levels may differ.", "The remaining notes are on the crystal's structure and ground state.", "The gap in r²SCAN is typically 20 to 30% too narrow, by our tests."], "caution": "Some of these results are doubtful; see the notes after them.", "values": {"host_band_gap_eV": 7.84, "stable_charges": [1, 0, -1], "transition_levels": [{"charges": "+1/0", "above_valence_band_eV": 1.16, "below_conduction_band_eV": 6.68}, {"charges": "0/-1", "above_valence_band_eV": 3.02, "below_conduction_band_eV": 4.82}], "formation_energy_with_fermi_level_at_valence_band_top_eV": {"+1": 2.27, "0": 3.42, "-1": 6.45}, "formation_energy_with_fermi_level_in_mid_gap_eV": 2.53, "growth_for_these_energies": {"favours_the_defect": "most", "chemical_potentials_from_elements_at_0_K_eV": {"N": -1.03, "O": -2.25}, "in_equilibrium_with": ["N₂ gas at 1000 K and 1 bar", "elemental S", "solid MgO from the Materials Project"]}, "unpaired_electrons": {"+1": 2, "0": 1, "-1": 0}, "capture_of_a_carrier": {"charge_before": 0, "captures": "electron", "zero_phonon_line_eV": 4.82, "relaxation_energy_eV": 1.78, "mean_phonon_energy_meV": 90, "huang_rhys_factor": 19.6, "classical_barrier_to_nonradiative_capture_eV": 1.3, "emission_peak_if_radiative_eV": 3.04, "emission_width_at_300_K_eV": 0.97}}, "structure": {"cell": {"a": 8.611, "b": 6.66, "c": 4.756}, "sites": [["Mg", "4a", 0, 0, 0], ["S", "4c", 0.1788, 0.25, 0.476], ["O", "4c", 0.1244, 0.25, 0.7728], ["O", "4c", 0.3529, 0.25, 0.4613], ["O", "8d", 0.1249, 0.0674, 0.3367]], "relaxed_in": "r²SCAN", "starting_structure": "a measured one from the Crystallography Open Database"}, "ground_state": {"method": "r²SCAN", "program": "our DFT code", "energy_above_hull_meV_per_atom": 5, "magnetic_order": "none"}, "notes_on_the_results": {"notes": ["Aligned by the mean electrostatic potential, HSE06's valence-band top lies 0.87 eV below r²SCAN's, and its conduction-band bottom 0.37 eV above r²SCAN's, whose gap is 6.59 eV with the supercell's settings. Unless it is said below, a deep level stays put while those edges move, so its depth changes by that edge's shift.", "At a charge of −1, it has 1 S at 1.47 Å and 2 Mg at 2.02 Å, where O had 1 S at 1.50 Å and 2 Mg at 2.10 Å. At a charge of 0, with one unpaired electron and 73% of the atoms' spin on one N, it has 1 S at 1.57 Å and 2 Mg at 2.12 Å, where O had 1 S at 1.50 Å and 2 Mg at 2.10 Å. At a charge of +1, with two unpaired electrons and 68% of the atoms' spin on one N, it has 1 S at 1.61 Å and 2 Mg at 2.33 Å, where O had 1 S at 1.50 Å and 2 Mg at 2.10 Å.", "At a charge of 0 the defect can capture an electron from the conduction-band bottom, which frees 4.82 eV. The atoms then move, by 2.6 amu^½ Å in mass-weighted distance, and give 1.78 eV to phonons, so the emission peaks at 3.04 eV. Of that relaxation, 0.59 eV is the correction for the cell's size, mostly for the ions' polarisation beyond it. The motion and its forces are only those within the cell. By the forces that set off that motion, the phonons' mean energy is 90 meV, and so the Huang–Rhys factor is 20. That makes the band 0.94 eV wide at half its height in the cold, and 0.97 eV at 300 K. The two states' parabolas cross 1.3 eV up, which is the classical barrier to capture without light. Any error in HSE06's gap passes into these energies. Stiff modes rule the phonons' mean energy, so the Huang–Rhys factor is a lower bound. The electron is taken from its band's edge, though by this method it first traps itself in this crystal, by 2.07 eV, which would lower the zero-phonon line by as much. In our tests in GaN, this method's emission peaks were 0.15 to 0.9 eV too low.", "N₂ and O₂ are taken as no richer than at 1000 K and 1 bar, and all else is at 0 K. With the Fermi level less than 1.39 eV below the conduction-band bottom its energy is below zero, so it would form until it had pushed the Fermi level back.", "By this method, the last hole at a charge of +1 is bound hardly more deeply, if at all, than one that traps itself in the perfect crystal, which gains 1.04 eV with its self-interaction avoided. So it may belong or pass to the host, and that charge may not be stable. Each charge's spin was chosen at a k-point that splits degenerate levels, and in PBEsol unless another came close there, so a higher one may be the true one. Only the nearest neighbours are listed, so longer bonds may be left out. HSE06 often makes so wide a gap too narrow, by a few tenths of an eV or, in the widest, by over 2 eV, so levels may lie further from one edge or both than is given, and one just inside the true gap may be missed. The edges' error also passes into the formation energies of charged states, and of those with a shallow or localised carrier.", "The remaining notes are on the crystal's structure and ground state.", "The crystal lies 5 meV per atom above another structure of this formula, a measured one (COD 2300128) in space group Cmcm."]}, "run_times": {"this_property": ["Our DFT code, r²SCAN single point (24 atoms, 36 k-points): 7 s on 4 vCPUs (Intel Xeon).", "Our DFT code, HSE06 single point with band energies (24 atoms, 24 k-points, bands at 2 k-points): 49 s on 16 vCPUs (Intel Xeon).", "Our DFT code, r²SCAN single point with band energies (24 atoms, 90 k-points, bands at 4 k-points): 18 s on 4 vCPUs (Intel Xeon).", "Our DFT code, r²SCAN DFPT Γ-point phonons, permittivity and Born charges with their ground state (24 atoms, 36 k-points, further k-points of its own for the field's response): 1.9 min on 4 vCPUs (Intel Xeon 6975P-C).", "pydefect, finite-size charge corrections, 13 runs: 2 to 3 s each on 4 vCPUs (AMD EPYC), summing to 27 s.", "Its runs, timed or not, include those on the perfect crystal, and any on an element, but not those behind its hull of competing phases."]}}